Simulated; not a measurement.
{"formula": "Sc6Ga2Al", "space_group": "P-62m", "property": "Bader charges", "method": {"name": "r²SCAN, with Bader's analysis of the density", "program": "our DFT code", "known_error": "In our tests on over 100 crystals, our DFT code's and VASP's mean charges of an element differed by 0.01 e in the median, and by about 0.3 e at most, in perchlorates, where our DFT code's match a calculation with all the electrons."}, "notes": ["Sites are numbered by element in the order of the structure's list, and are given only where an element's atoms differ by 0.05 e or more.", "A Bader charge is not an oxidation state: in a salt it's usually smaller, and in an alloy it also counts how the atoms share the space.", "Our own script averages the atoms' charges, and gives any maximum of the density on a bond between two like atoms of a non-metal or metalloid to those atoms.", "Electrons between the atoms, as in an electride, count as an atom's unless the density has a maximum there.", "The remaining notes are on the crystal's structure and ground state.", "r²SCAN can give a metal moments that are too large, or that the real one lacks, and can choose the wrong order."], "structure": {"cell": {"a": 7.923, "c": 3.521}, "sites": [["Sc", "3f", 0.2828, 0, 0], ["Sc", "3g", 0.6127, 0, 0.5], ["Ga", "2c", "1/3", "2/3", 0], ["Al", "1b", 0, 0, 0.5]], "relaxed_in": "r²SCAN", "starting_structure": "a calculated one from the Alexandria database"}, "values": {"mean_charges_e": {"Sc": 1.19, "Ga": -2.26, "Al": -2.63}, "charges_of_unlike_sites_e": {"Sc1": 1.12, "Sc2": 1.26}, "mean_basin_volumes_Å3": {"Sc": 14.7, "Ga": 33.5, "Al": 36.1}}, "ground_state": {"method": "r²SCAN", "program": "our DFT code", "energy_above_hull_meV_per_atom": 46, "magnetic_order": "ferromagnetic"}, "notes_on_the_results": {"notes": ["The remaining notes are on the crystal's structure and ground state.", "Another structure of this formula, one from Alexandria in space group Immm, lies 23 meV per atom below the crystal."]}, "run_times": {"this_property": ["Our DFT code, r²SCAN single point with Bader charges (9 atoms, 672 k-points, spin-polarised): 2.7 min on 4 vCPUs (Intel Xeon)."]}}